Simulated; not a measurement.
{"material": "amorphous SiO₂/largely crystalline HfO₂ with an oxide layer of 50% Gd and 50% Nb", "family": "dipole layers between amorphous silica and largely crystalline hafnia", "design": {"dopant": "Nb", "codopant": "Gd", "share": 50}, "added_cations_1e14_per_cm2": {"Gd": 3.63, "Nb": 3.63}, "method": "Learned potentials made this structure. NEP89 quenched the two films, and PET-MAD relaxed them, and then, with every mass set to 25 u, melted the middle of the stack at 5000 K, held it at 3200 K for 4.5 ps, cooled it to 1400 K in 9 ps and then to 100 K, and relaxed it. r²SCAN in VASP at 420 eV (PAW, Γ point, dipole correction) then relaxed it for up to 12 steps, towards 0.12 eV/Å. Atoms tagged 0 stayed where the potentials put them, and those tagged 2 moved as one body. A threshold shift is the vacuum step of a blank, which is the same stack with a layer of HfO₂, less this stack's. The learned potential is poor for open 4f shells, so it melted Y in place of Gd, and only the DFT relaxation tells the two apart. There Gd is trivalent, with its 4f electrons held in the core, so their levels are left out of the gap. Our DFT code has no PAW file of Eu, Gd or Yb with 4f in the core, so VASP calculated these cells. The undoped ones are our DFT code's.", "check_against_measurements": "This method missed its check: for six elements, differences between mean shifts were 0.32 V off, where 0.25 was allowed and predicting no change gives 0.44. That supports a large change's direction, and not its size. The other quantities are unchecked. Measured with Gd alone, in other stacks: about −0.35 V from a cap of unknown dose, though +0.11 V without the gate's silicon overlayer (Caraveo-Frescas et al., Applied Physics Letters, 2012). No measured shift was compared for Nb.", "limits": "There is no silicon channel, gate metal or fixed charge, and the layer was put at the interface by hand. The potentials have no explicit long-range electrostatics. PET-MAD's energies favour large dipoles more than r²SCAN's do, so it probably exaggerates differences between layers. The slab's free faces can set its gap. The melt's height is fixed by an assumed volume for each oxide, which the added thickness mostly repeats.", "note": "This is one small glass. Its step scatters from glass to glass by 0.6 to 1.2 V, depending on the layer, so only the mean of many is a prediction. A state's shares are of its weight inside VASP's PAW spheres, and another division would give other shares.", "zero_of_the_shifts": "The blank only adds HfO₂ to HfO₂, which should shift nothing, yet its vacuum step lies 0.26 ± 0.05 V from that of the stack with no layer, for an unknown cause. So the zero of these shifts is unsure by about that much, and those from the blank were mostly more negative than the measured ones. This layer's mean shift is negative from the blank and positive from the stack with no layer, so the calculation doesn't show which way it moves a threshold.", "threshold_shift_of_all_cells_V": {"mean": -0.213, "standard_error": 0.074, "cells": 127, "mean_from_the_stack_with_no_layer": 0.05}, "r2SCAN": {"vacuum_step_hafnia_less_silica_eV": -1.559, "slab_gap_eV": 2.666, "highest_filled_state_shares": {"O": 0.93, "Si": 0.01, "Hf": 0.02, "Gd": 0.04, "Nb": 0.01}, "lowest_empty_state_shares": {"O": 0.13, "Si": 0.0, "Hf": 0.03, "Gd": 0.01, "Nb": 0.82}, "threshold_shift_V": 0.207, "largest_force_left_eV_per_angstrom": 0.256, "dopants": {"Gd": {"effective_coordination_number": 4.81, "oxygen_bond_angstrom": 2.302, "share_of_its_oxygens_on_Si": 0.41, "share_of_its_oxygens_on_Hf": 0.35}, "Nb": {"effective_coordination_number": 4.14, "oxygen_bond_angstrom": 1.909, "share_of_its_oxygens_on_Si": 0.29, "share_of_its_oxygens_on_Hf": 0.47}}, "Si_O_Si_bridges": 42, "oxygens_on_one_Si": 12, "O_O_bonds": 0}, "structure_from_the_learned_potentials": {"cell_angstrom": [10.5, 10.5, 29.0], "elements": "O O O O Si O O Si O Si O Si O O O O O Si Si O O Si Si Si O Si O O O Si O O O Si Si O O O Si O Si O O Si O Si O O Si O O O O O Si O O O O O O Si O Si Si O O O Si O O Si O O Hf O O O O O Hf O Hf Hf O O O Hf Hf O Hf Hf O O Hf Hf O O O O O O O O O Hf O O Hf Hf O O O O O O O Hf O O O Hf Hf Hf O Hf Hf O O O Hf O O O Hf O O O Hf O Hf O Hf O Gd O Nb O O O Nb O O O O Nb Gd Gd O O O O O O O Gd O Nb", "tags": "111010101100111010101010011111110101000001110000000000011001110011110001112212122212112122222111111122121221212212112121112111222212211221112122111111111111111111111111", "positions_angstrom": [[2.664, 5.411, 11.139], [7.758, 8.276, 9.511], [4.153, 9.039, 15.611], [5.884, 2.443, 5.302], [4.602, 2.191, 10.193], [0.564, 1.267, 5.217], [5.169, 10.489, 13.646], [8.22, 1.629, 8.102], [8.696, 5.784, 9.018], [3.967, 5.187, 10.15], [4.979, 0.571, 7.067], [3.121, 4.092, 7.485], [6.684, 10.109, 11.456], [0.555, 9.326, 9.486], [0.448, 6.441, 11.951], [8.508, 2.124, 5.062], [8.95, 0.006, 10.286], [9.2, 8.319, 5.679], [1.488, 8.222, 8.821], [8.0, 7.351, 5.073], [5.661, 1.257, 9.388], [5.835, 0.018, 8.32], [7.963, 9.309, 10.778], [1.862, 1.843, 8.579], [3.276, 1.653, 5.433], [4.375, 7.797, 8.87], [8.698, 2.766, 9.328], [3.194, 5.017, 8.757], [0.162, 4.466, 10.175], [1.087, 5.719, 10.627], [2.514, 10.326, 14.426], [1.066, 6.77, 9.398], [7.012, 6.582, 7.35], [9.01, 4.341, 9.874], [3.934, 6.487, 5.972], [3.006, 8.491, 9.342], [9.583, 1.3, 7.299], [5.411, 6.386, 5.277], [4.66, 1.943, 6.252], [0.157, 7.94, 5.03], [6.974, 6.236, 5.749], [1.276, 2.209, 13.957], [3.145, 1.97, 9.558], [3.883, 9.589, 14.044], [1.915, 0.639, 7.488], [9.534, 1.0, 5.695], [1.792, 3.168, 7.617], [2.84, 7.321, 5.112], [8.152, 7.243, 8.31], [7.395, 0.229, 7.914], [2.162, 9.77, 5.226], [4.149, 7.168, 7.413], [7.429, 4.682, 5.431], [3.195, 5.057, 6.197], [1.643, 8.293, 5.61], [4.781, 1.58, 11.678], [4.791, 6.609, 9.951], [9.048, 9.944, 5.428], [7.467, 2.858, 7.344], [8.26, 4.457, 11.299], [6.885, 1.814, 13.218], [5.951, 0.734, 12.416], [4.41, 3.12, 7.341], [1.981, 0.748, 5.842], [1.75, 2.899, 15.29], [0.668, 1.446, 9.603], [5.428, 9.041, 8.764], [3.233, 3.568, 15.567], [7.337, 3.072, 5.736], [9.196, 7.953, 7.282], [1.437, 8.235, 7.206], [0.108, 0.117, 10.364], [0.225, 5.548, 19.52], [0.598, 8.642, 20.324], [2.258, 0.594, 23.542], [0.506, 6.992, 23.966], [2.902, 0.727, 18.468], [2.262, 9.84, 21.958], [5.772, 8.763, 18.123], [5.759, 9.848, 21.954], [9.257, 0.595, 23.54], [5.759, 7.32, 22.155], [9.176, 9.86, 19.764], [5.758, 0.597, 23.539], [9.338, 8.082, 18.548], [7.604, 3.62, 15.237], [5.758, 2.07, 22.149], [9.36, 3.975, 19.579], [7.509, 8.434, 22.438], [7.509, 4.552, 23.911], [5.758, 5.847, 23.543], [0.51, 3.18, 22.44], [4.01, 4.551, 23.915], [8.327, 5.334, 18.418], [2.653, 10.346, 16.601], [3.959, 2.41, 17.71], [0.865, 6.454, 16.871], [0.652, 10.102, 16.446], [4.533, 1.142, 16.319], [1.724, 1.808, 16.555], [0.508, 4.55, 23.911], [9.259, 7.316, 22.145], [3.945, 3.599, 20.271], [7.512, 6.994, 23.965], [7.447, 8.488, 20.256], [7.509, 3.184, 22.437], [2.258, 7.313, 22.152], [0.334, 0.463, 19.243], [4.007, 8.432, 22.442], [7.518, 7.145, 18.666], [7.509, 9.802, 23.913], [0.507, 9.799, 23.909], [3.025, 6.058, 14.457], [2.258, 2.063, 22.151], [9.254, 1.3, 15.509], [2.567, 6.476, 19.532], [4.006, 6.993, 23.97], [5.783, 4.168, 19.638], [9.26, 2.066, 22.151], [7.01, 9.808, 15.612], [5.715, 6.204, 19.353], [2.074, 4.527, 19.866], [4.008, 3.183, 22.44], [2.512, 5.382, 16.337], [5.339, 5.308, 12.641], [2.088, 10.035, 19.824], [2.258, 5.843, 23.544], [5.758, 4.598, 21.956], [4.008, 1.743, 23.966], [4.01, 9.801, 23.915], [5.933, 10.286, 19.855], [7.507, 1.744, 23.964], [9.256, 9.843, 21.955], [2.619, 4.094, 18.012], [4.127, 7.439, 18.779], [9.259, 4.593, 21.954], [0.508, 1.741, 23.969], [0.602, 3.191, 20.337], [0.706, 7.289, 18.63], [7.664, 0.563, 20.208], [9.258, 5.846, 23.538], [7.53, 3.434, 20.288], [0.509, 8.429, 22.437], [2.261, 4.592, 21.959], [7.245, 4.21, 13.097], [5.205, 1.422, 19.169], [9.618, 7.216, 13.036], [9.634, 2.981, 17.83], [2.345, 8.748, 18.172], [3.989, 6.641, 17.01], [4.417, 6.646, 13.48], [10.375, 8.404, 14.097], [5.8, 7.275, 14.541], [4.029, 8.994, 20.247], [0.474, 0.022, 11.9], [6.066, 8.412, 16.12], [0.377, 0.259, 13.99], [6.806, 1.584, 15.465], [4.844, 3.818, 10.338], [5.519, 3.658, 17.786], [3.807, 8.408, 12.921], [8.497, 8.317, 11.96], [8.782, 5.863, 14.044], [7.354, 7.156, 16.681], [8.643, 0.147, 17.874], [9.171, 4.775, 16.17], [0.774, 4.182, 15.658], [10.049, 1.074, 17.172]]}, "structure_after_r2SCAN": {"cell_angstrom": [10.5, 10.5, 29.0], "elements": "O O O O Si O O Si O Si O Si O O O O O Si Si O O Si Si Si O Si O O O Si O O O Si Si O O O Si O Si O O Si O Si O O Si O O O O O Si O O O O O O Si O Si Si O O O Si O O Si O O Hf O O O O O Hf O Hf Hf O O O Hf Hf O Hf Hf O O Hf Hf O O O O O O O O O Hf O O Hf Hf O O O O O O O Hf O O O Hf Hf Hf O Hf Hf O O O Hf O O O Hf O O O Hf O Hf O Hf O Gd O Nb O O O Nb O O O O Nb Gd Gd O O O O O O O Gd O Nb", "tags": "111010101100111010101010011111110101000001110000000000011001110011110001112212122212112122222111111122121221212212112121112111222212211221112122111111111111111111111111", "positions_angstrom": [[2.716, 5.42, 11.147], [7.759, 8.248, 9.518], [4.338, 8.98, 15.539], [5.884, 2.443, 5.302], [4.596, 2.16, 10.178], [0.564, 1.267, 5.217], [5.369, 10.519, 13.661], [8.22, 1.629, 8.102], [8.739, 5.782, 8.983], [4.035, 5.163, 10.167], [4.979, 0.571, 7.067], [3.121, 4.092, 7.485], [6.667, 10.063, 11.37], [0.535, 9.293, 9.454], [0.491, 6.432, 11.904], [8.508, 2.124, 5.062], [8.97, -0.019, 10.307], [9.2, 8.319, 5.679], [1.504, 8.212, 8.812], [8.0, 7.351, 5.073], [5.678, 1.255, 9.385], [5.835, 0.018, 8.32], [7.986, 9.274, 10.773], [1.862, 1.843, 8.579], [3.276, 1.653, 5.433], [4.384, 7.8, 8.865], [8.714, 2.758, 9.321], [3.225, 4.987, 8.782], [0.216, 4.445, 10.125], [1.135, 5.697, 10.596], [2.734, 10.387, 14.358], [1.128, 6.742, 9.366], [7.012, 6.582, 7.35], [9.059, 4.339, 9.831], [3.934, 6.487, 5.972], [3.017, 8.5, 9.346], [9.583, 1.3, 7.299], [5.411, 6.386, 5.277], [4.66, 1.943, 6.252], [0.157, 7.94, 5.03], [6.974, 6.236, 5.749], [1.084, 2.31, 13.752], [3.142, 1.933, 9.558], [4.079, 9.58, 14.01], [1.915, 0.639, 7.488], [9.534, 1.0, 5.695], [1.792, 3.168, 7.617], [2.84, 7.321, 5.112], [8.152, 7.243, 8.31], [7.395, 0.229, 7.914], [2.162, 9.77, 5.226], [4.149, 7.168, 7.413], [7.429, 4.682, 5.431], [3.195, 5.057, 6.197], [1.643, 8.293, 5.61], [4.752, 1.517, 11.661], [4.817, 6.612, 9.94], [9.048, 9.944, 5.428], [7.467, 2.858, 7.344], [8.32, 4.491, 11.257], [6.999, 1.79, 13.03], [6.004, 0.721, 12.315], [4.41, 3.12, 7.341], [1.981, 0.748, 5.842], [1.698, 2.9, 15.09], [0.664, 1.432, 9.591], [5.438, 9.036, 8.753], [3.2, 3.541, 15.146], [7.337, 3.072, 5.736], [9.196, 7.953, 7.282], [1.437, 8.235, 7.206], [0.124, 0.088, 10.337], [0.611, 5.302, 19.249], [1.01, 8.459, 20.23], [2.675, 0.407, 23.446], [0.922, 6.805, 23.87], [3.003, 0.741, 18.36], [2.678, 9.654, 21.862], [6.144, 8.498, 18.029], [6.176, 9.661, 21.858], [9.674, 0.408, 23.444], [6.175, 7.134, 22.059], [9.542, 9.632, 19.697], [6.175, 0.411, 23.442], [9.684, 7.81, 18.478], [7.687, 3.41, 15.141], [6.175, 1.884, 22.052], [9.737, 3.769, 19.515], [7.926, 8.248, 22.342], [7.926, 4.365, 23.815], [6.175, 5.66, 23.447], [0.926, 2.993, 22.344], [4.426, 4.364, 23.818], [8.47, 5.133, 18.556], [2.871, 10.359, 16.512], [4.444, 2.211, 17.968], [1.399, 6.479, 16.773], [0.918, 9.885, 16.511], [4.736, 1.136, 16.346], [1.679, 1.657, 16.213], [0.925, 4.363, 23.815], [9.676, 7.129, 22.049], [4.401, 3.439, 20.125], [7.928, 6.808, 23.869], [7.821, 8.26, 20.188], [7.926, 2.997, 22.341], [2.675, 7.126, 22.056], [0.629, 0.272, 19.235], [4.424, 8.246, 22.346], [7.823, 7.008, 18.54], [7.925, 9.615, 23.817], [0.924, 9.613, 23.812], [3.125, 6.093, 14.356], [2.675, 1.876, 22.054], [9.322, 1.025, 15.463], [2.928, 6.285, 19.41], [4.423, 6.806, 23.874], [6.293, 4.167, 19.626], [9.676, 1.879, 22.054], [7.121, 9.443, 15.477], [6.008, 6.13, 19.286], [2.48, 4.34, 19.73], [4.424, 2.997, 22.344], [2.818, 5.222, 16.193], [5.303, 5.231, 12.332], [2.434, 9.907, 19.735], [2.675, 5.657, 23.447], [6.174, 4.412, 21.86], [4.424, 1.556, 23.87], [4.426, 9.614, 23.819], [6.348, 9.936, 19.81], [7.924, 1.558, 23.867], [9.673, 9.657, 21.859], [3.082, 3.898, 17.874], [4.428, 7.318, 18.644], [9.676, 4.406, 21.858], [0.925, 1.554, 23.873], [1.012, 3.041, 20.253], [1.082, 7.124, 18.537], [8.027, 0.317, 20.157], [9.675, 5.659, 23.441], [7.934, 3.223, 20.264], [0.926, 8.242, 22.341], [2.677, 4.405, 21.863], [7.248, 4.165, 13.016], [5.402, 0.982, 19.242], [9.645, 7.157, 13.021], [9.822, 2.752, 17.815], [2.752, 8.67, 18.125], [4.419, 6.514, 16.835], [4.397, 6.606, 13.182], [10.422, 8.319, 14.124], [5.87, 6.992, 14.307], [4.419, 8.759, 20.182], [0.56, -0.056, 11.85], [6.205, 7.987, 15.972], [0.542, 0.219, 13.934], [6.917, 1.331, 15.297], [4.882, 3.765, 10.277], [6.057, 3.364, 17.88], [3.965, 8.491, 12.809], [8.496, 8.305, 11.981], [8.817, 5.75, 14.007], [7.606, 6.767, 16.544], [8.9, -0.19, 17.847], [9.129, 4.654, 16.107], [0.836, 4.178, 15.705], [10.244, 0.862, 17.102]]}, "run_times": ["melt and quench of 2 cells with the learned potential PET-MAD, 64 runs (168 atoms): 2,176 to 6,065 s each on 4 vCPUs (AMD EPYC, Intel Xeon).", "r²SCAN relaxation in VASP, 128 runs (168 atoms): 936 to 8,833 s each on 16 vCPUs (AMD EPYC, Intel Xeon).", "HSE06 single point in VASP, 4 runs (168 atoms): 1,689 to 2,091 s each on 16 vCPUs (AMD EPYC)."]}